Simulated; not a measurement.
{"formula": "Ba2ScTaO6", "space_group": "Fm-3m", "property": "point defect", "of": {"defect": "Zr on Sc's site"}, "method": {"name": "r²SCAN supercell at one k-point, searched from several starting structures in PBEsol, corrected for its size, and set against HSE06's band edges", "program": "VASP 6.6.1, with our DFT code for the band edges and the permittivity, and pydefect 0.10.1 for the correction"}, "notes": ["Charges from +1 to −1 were calculated, in a supercell of 60 atoms whose images lie 10.1 Å apart. There, at one mean-value k-point, away from Γ, VASP relaxed nine defect structures with PBEsol, and then, with r²SCAN, the best at each charge that the defect held. A relaxation stops, often at its first step in the second functional, once it is predicted to gain under 4 meV more in the first or 8 meV in the second, and that gain is counted. One that runs out of steps may have up to 50 meV left. The size correction (after Kumagai and Oba) uses a static permittivity of 38.", "Only the nearest neighbours are listed, so longer bonds may be left out. In such a compound of Ta, HSE06's gap may be too wide as well as too narrow, and the levels' depths err with it. The edges' error also passes into the formation energies of charged states, and of those with a shallow or localised carrier.", "The remaining notes are on the crystal's structure and ground state.", "In a wide-gap oxide of Ti, V, Nb, Ta, Mo or W, the gap in r²SCAN is typically 0 to 15% below the measured edge of absorption, by our tests."], "caution": "Some of these results are doubtful; see the notes after them.", "values": {"host_band_gap_eV": 4.66, "stable_charges": [1, 0], "further_charges_may_be_stable": true, "transition_levels": [{"charges": "+1/0", "above_valence_band_eV": 4.65, "below_conduction_band_eV": 0.01, "kind": "shallow donor"}], "formation_energy_with_fermi_level_at_valence_band_top_eV": {"+1": -4.24, "0": 0.41}, "formation_energy_with_fermi_level_in_mid_gap_eV": -1.91, "growth_for_these_energies": {"favours_the_defect": "most", "chemical_potentials_from_elements_at_0_K_eV": {"Zr": -2.07, "Sc": -3.18}, "in_equilibrium_with": ["elemental Ta", "solid Ba₅Ta₄O₁₅ from the Materials Project", "solid BaZrO₃ from the Materials Project"]}}, "structure": {"cell": {"a": 8.237}, "sites": [["Ba", "8c", 0.25, 0.25, 0.25], ["Sc", "4a", 0, 0, 0], ["Ta", "4b", 0.5, 0.5, 0.5], ["O", "24e", 0.2574, 0, 0]], "relaxed_in": "r²SCAN", "starting_structure": "a calculated one from the Materials Project"}, "ground_state": {"method": "r²SCAN", "program": "our DFT code", "energy_above_hull_meV_per_atom": 0, "magnetic_order": "none"}, "notes_on_the_results": {"notes": ["Aligned by the mean electrostatic potential, HSE06's valence-band top lies 0.72 eV below r²SCAN's, and its conduction-band bottom 0.35 eV above r²SCAN's, whose gap is 3.59 eV with the supercell's settings. These values leave out spin–orbit coupling, which narrows the ground state's gap by 0.07 eV. Unless it is said below, a deep level stays put while those edges move, so its depth changes by that edge's shift.", "The level (+1/0) is shallow: no deeper state of its electron was found by a search that began in PBEsol, and a hydrogen-like model with a calculated band mass of 0.84 free-electron masses binds it by under 0.01 eV.", "At a charge of +1, it has 6 O at 2.10 Å, where Sc had 6 O at 2.12 Å.", "Where Zr has a partly filled d or f shell, its levels are less sure, since r²SCAN misplaces such a shell. At a charge of −1 the extra electrons spread widely from each of the search's usual starting structures that settled in PBEsol, whose conduction band lies too low. So three distorted starting structures were relaxed again at a k-point where that band lies 0.13 eV higher. None gave a settled structure with those electrons localised in the gap. A DX centre isn't ruled out.", "O₂ is taken as no richer than at 1000 K and 1 bar, and all else is at 0 K. With the Fermi level less than 4.24 eV above the valence-band top its energy is below zero, so it would form until it had pushed the Fermi level back."], "on_the_method": {"known_error": "Twenty donors' levels were 0.15 eV from measured ones on average, but the seven deeper than 0.1 eV were 0.4 off and the worst 1.4; formation energies were 0.5 eV off for Schottky and Frenkel pairs, nearly all in halides, and a like calculation of neutral oxygen vacancies was 0.8 eV off."}}, "run_times": {"this_property": ["Our DFT code, HSE06 single point (10 atoms, 4×4×4 k-mesh): 11 s on 16 vCPUs (AMD EPYC).", "Our DFT code, r²SCAN single point with band energies (10 atoms, 5×5×5 k-mesh, bands at 4 k-points): 7 s on 4 vCPUs (AMD EPYC).", "Our DFT code, r²SCAN DFPT Γ-point phonons, permittivity and Born charges with their ground state (10 atoms, 4×4×4 k-mesh, further k-points of its own for the field's response): 33 s on 4 vCPUs (AMD EPYC).", "pydefect, finite-size charge corrections, 10 runs: 2 to 4 s each on 4 vCPUs (Intel Xeon), summing to 31 s.", "Its runs, timed or not, include those on the perfect crystal, and any on an element, but not those behind its hull of competing phases."]}}